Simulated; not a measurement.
{"formula": "C18H8Cl2CuI2N2O2", "space_group": "P2_1/c", "property": "magnetic ground state among collinear orders", "method": {"name": "r²SCAN+rVV10", "program": "dft", "known_error": "On insulators without a U in our tests, it told rightly whether a magnet has a net moment or is an antiferromagnet in 124 of 135, missed measured ordered moments by 0.4 μB on average, and gave an order to 9 of 22 that really have none. Its competing phases and elements may have used any of our builds. Put on one zero, their energies agreed within 0.13 meV per atom in nine of ten, but about one magnetic run in fifty ended in another state."}, "notes": ["The moments are spins alone, and a site's is that within a sphere whose radius is about 0.4 of its atom's shortest bond.", "The values with spin–orbit coupling rest on a further run, with no atom moved and the spins started along c. All the others leave it out.", "Without a U, the gap in r²SCAN+rVV10 of a compound with moments on an open d shell can be several times too narrow."], "caution": "Some of these results are doubtful; see the notes after them.", "values": {"magnetic_order": "ferromagnetic", "kind_of_order_is_decided_in_this_method": false, "net_moment_μB_per_formula_unit": 1.0, "magnetisation_T": 0.026, "site_moments_μB": {"N": 0.05, "Cu": 0.65, "O": 0.07}, "with_spin_orbit": {"sizes_of_spin_moments_μB": {"Cu": 0.65}, "net_spin_moment_μB_per_formula_unit": 1.0}, "without_it_on_the_same_k_points": {"sizes_of_spin_moments_μB": {"Cu": 0.65}, "net_spin_moment_μB_per_formula_unit": 1.0}}, "structure": {"cell": {"a": 4.787, "b": 10.76, "c": 17.489, "beta": 90.35}, "sites": [["N", "4e", 0.2406, 0.0851, 0.9272], ["H", "4e", 0.0973, 0.2361, 0.4364], ["H", "4e", 0.1072, 0.2457, 0.1943], ["H", "4e", 0.2399, 0.701, 0.7246], ["H", "4e", 0.4348, 0.1536, 0.3392], ["Cu", "2a", 0, 0, 0], ["C", "4e", 0.2167, 0.0535, 0.1939], ["C", "4e", 0.2405, 0.1749, 0.17], ["C", "4e", 0.2464, 0.2039, 0.908], ["C", "4e", 0.3835, 0.6677, 0.6815], ["C", "4e", 0.3862, 0.5407, 0.6621], ["C", "4e", 0.3889, 0.622, 0.42], ["C", "4e", 0.4196, 0.0035, 0.8944], ["C", "4e", 0.4355, 0.2087, 0.1142], ["C", "4e", 0.4356, 0.2485, 0.8536], ["O", "4e", 0.2046, 0.6466, 0.4721], ["I", "4e", 0.4672, 0.107, 0.5785], ["Cl", "4e", 0.0218, 0.5165, 0.2351]], "relaxed_in": "r²SCAN+rVV10", "starting_structure": "a measured one from the Crystallography Open Database"}, "ground_state": {"method": "r²SCAN+rVV10", "program": "dft", "energy_above_hull_meV_per_atom": 321}, "notes_on_the_results": {"notes": ["The lowest orders that were compared lie within 1 meV per magnetic atom of each other, so in this method the crystal would order only below about 10 K, if at all, unless other pairs of spins couple more strongly.", "Its volume ends 5% smaller than in the measured structure from which it began. The calculation leaves out thermal and zero-point expansion.", "The crystal's relaxation began in space group P2_1 with 70 atoms in the primitive cell, and ended within 0.03 Å of the higher symmetry of space group P2_1/c.", "The magnetic order is undecided, since the lowest states are too close to rank with confidence. One of them has opposed spins and no net moment, and the values are for another.", "This is the lowest state found from seven collinear starts. With the two compared states relaxed and with the full k-points, the best other state, in which the share of Cu–Cu pairs that are opposed is all at 4.79 Å and all at 10.27 Å, lies within 0.1 meV per Cu of it."]}}